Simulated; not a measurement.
{"material": "amorphous SiO₂/largely crystalline HfO₂ with an oxide layer of 75% Ti and 25% V", "family": "dipole layers between amorphous silica and largely crystalline hafnia", "design": {"dopant": "V", "codopant": "Ti", "share": 75}, "added_cations_1e14_per_cm2": {"Ti": 5.44, "V": 1.81}, "method": "Learned potentials made this structure. NEP89 quenched the two films, and PET-MAD relaxed them, and then, with every mass set to 25 u, melted the middle of the stack at 5000 K, held it at 3200 K for 4.5 ps, cooled it to 1400 K in 9 ps and then to 100 K, and relaxed it. r²SCAN at 500 eV (PAW, Γ point, dipole correction) then relaxed it for up to 12 steps, towards 0.12 eV/Å. Atoms tagged 0 stayed where the potentials put them, and those tagged 2 moved as one body. The undoped stacks' and crystalline oxides' values were calculated beforehand in the DFT code, with the same PAW files. A threshold shift is the vacuum step of a blank, which is the same stack with a layer of HfO₂, less this stack's.", "check_against_measurements": "This method missed its check: for six elements, differences between mean shifts were 0.32 V off, where 0.25 was allowed and predicting no change gives 0.44. That supports a large change's direction, and not its size. The other quantities are unchecked. Measured with Ti alone, in other stacks: about +0.25 V for 1 nm of its oxide (Maeng et al., Applied Physics Letters 96, 082905, 2010). No measured shift was compared for V.", "limits": "There is no silicon channel, gate metal or fixed charge, and the layer was put at the interface by hand. The potentials have no explicit long-range electrostatics. PET-MAD's energies favour large dipoles more than r²SCAN's do, so it probably exaggerates differences between layers. The slab's free faces can set its gap. The melt's height is fixed by an assumed volume for each oxide, which the added thickness mostly repeats.", "note": "This is one small glass. Its step scatters from glass to glass by 0.6 to 1.2 V, depending on the layer, so only the mean of many is a prediction. A state's shares are as the DFT code divides it among the atoms, and another division would give other shares.", "zero_of_the_shifts": "The blank only adds HfO₂ to HfO₂, which should shift nothing, yet its vacuum step lies 0.26 ± 0.05 V from that of the stack with no layer, for an unknown cause. So the zero of these shifts is unsure by about that much, and those from the blank were mostly more negative than the measured ones. This layer's mean shift is negative from the blank and positive from the stack with no layer, so the calculation doesn't show which way it moves a threshold.", "threshold_shift_of_all_cells_V": {"mean": -0.18, "standard_error": 0.066, "cells": 126, "mean_from_the_stack_with_no_layer": 0.095}, "r2SCAN": {"vacuum_step_hafnia_less_silica_eV": 0.101, "slab_gap_eV": 2.29, "highest_filled_state_shares": {"Si": 0.0, "O": 0.94, "Hf": 0.05, "Ti": 0.0, "V": 0.0}, "lowest_empty_state_shares": {"Si": 0.0, "O": 0.23, "Hf": 0.02, "Ti": 0.18, "V": 0.57}, "threshold_shift_V": -1.494, "largest_force_left_eV_per_angstrom": 0.112, "dopants": {"Ti": {"effective_coordination_number": 4.54, "oxygen_bond_angstrom": 1.889, "share_of_its_oxygens_on_Si": 0.0, "share_of_its_oxygens_on_Hf": 0.74}, "V": {"effective_coordination_number": 3.69, "oxygen_bond_angstrom": 1.71, "share_of_its_oxygens_on_Si": 0.0, "share_of_its_oxygens_on_Hf": 0.75}}, "Si_O_Si_bridges": 48, "oxygens_on_one_Si": 0, "O_O_bonds": 0}, "structure_from_the_learned_potentials": {"cell_angstrom": [10.5, 10.5, 29.0], "elements": "Si O O O O O O O O O Si Si O Si O O O O O Si O O Si Si Si O O Si O O O O O Si Si Si Si O O O Si O Si O O Si O Si O O O O O O O Si Si O O Si O Si Si O O Si O O O O O Si Hf Hf O Hf Hf O O O Hf O Hf O O O O O O O O O O O Hf Hf O O O O O O O O O O O Hf O O O Hf O Hf Hf O Hf O O Hf O Hf Hf O O Hf O O Hf O O Hf Hf O Hf O O O Hf O Hf O O Hf Ti Ti O O Ti O O O O V V O O O Ti O O O Ti O O O O Ti O", "tags": "0100100000001111101000011001101000111101010101101010101100100110000111101112121222122222222111221122211212211212121112121222111221112121111212211111111111111111111111111", "positions_angstrom": [[1.001, 0.464, 6.167], [0.798, 9.299, 9.903], [0.733, 9.462, 5.541], [10.414, 1.648, 5.826], [2.709, 8.983, 11.779], [9.079, 9.995, 8.505], [3.467, 5.588, 7.38], [7.79, 6.24, 5.179], [2.524, 7.428, 5.554], [0.857, 7.606, 7.492], [3.625, 1.691, 6.631], [9.263, 5.832, 5.762], [9.14, 1.952, 12.172], [4.178, 9.554, 11.53], [6.292, 1.912, 12.271], [0.474, 10.498, 12.159], [7.3, 6.651, 11.542], [1.061, 4.887, 7.729], [10.336, 8.682, 16.313], [0.24, 6.236, 8.122], [2.949, 3.075, 7.118], [9.174, 3.035, 7.859], [0.988, 7.881, 5.89], [8.131, 5.303, 11.208], [2.344, 3.742, 11.17], [4.939, 6.402, 5.231], [7.831, 2.153, 5.801], [0.055, 1.473, 11.514], [0.314, 6.392, 9.709], [4.55, 7.909, 7.312], [7.529, 4.09, 12.082], [6.599, 3.22, 7.859], [0.977, 0.293, 7.773], [2.572, 4.368, 7.992], [7.694, 2.535, 11.684], [0.049, 10.428, 9.013], [0.497, 6.192, 11.304], [7.426, 9.023, 10.363], [10.41, 6.859, 5.17], [5.366, 8.513, 11.95], [3.802, 6.824, 6.346], [7.724, 2.346, 10.07], [9.294, 2.764, 6.235], [8.069, 4.829, 9.63], [5.089, 1.95, 5.963], [6.43, 7.839, 10.897], [2.68, 3.948, 9.578], [7.906, 3.385, 8.836], [1.226, 2.61, 11.592], [3.947, 0.714, 7.864], [4.868, 1.822, 10.077], [9.305, 6.053, 7.386], [10.36, 1.237, 9.935], [6.349, 5.993, 7.341], [1.759, 5.201, 11.651], [4.758, 1.946, 11.685], [7.565, 9.588, 8.835], [6.233, 4.165, 5.404], [0.558, 7.684, 11.96], [6.339, 5.727, 5.735], [6.504, 0.295, 8.609], [4.971, 0.555, 9.075], [1.123, 9.127, 11.479], [2.498, 0.951, 5.72], [7.126, 8.416, 7.816], [6.422, 2.822, 6.272], [9.533, 4.225, 5.51], [9.635, 5.475, 11.766], [5.645, 7.194, 9.633], [3.732, 3.2, 11.913], [4.434, 9.808, 9.96], [5.906, 7.376, 8.046], [1.927, 2.975, 19.7], [8.761, 2.976, 19.687], [8.698, 1.677, 17.962], [8.831, 7.072, 23.402], [5.18, 8.069, 19.711], [1.827, 8.326, 21.817], [9.497, 5.786, 15.399], [1.83, 0.352, 22.012], [3.58, 9.739, 22.301], [5.33, 8.327, 21.819], [1.673, 3.076, 16.316], [0.083, 5.922, 23.825], [3.58, 3.116, 23.772], [8.83, 5.6, 22.016], [0.08, 8.362, 23.774], [5.328, 3.076, 21.816], [7.076, 3.114, 23.772], [7.079, 8.365, 23.777], [3.581, 0.676, 23.826], [0.004, 9.496, 20.142], [8.709, 8.682, 14.418], [2.831, 1.93, 15.022], [3.58, 4.487, 22.301], [0.08, 9.737, 22.304], [1.483, 4.149, 18.063], [3.584, 4.159, 20.189], [0.081, 3.114, 23.77], [7.079, 0.675, 23.83], [1.83, 3.077, 21.816], [7.051, 9.354, 20.114], [3.746, 7.586, 15.572], [3.581, 5.925, 23.828], [3.679, 10.223, 16.417], [8.829, 8.327, 21.819], [5.332, 0.351, 22.012], [0.09, 0.269, 18.388], [1.722, 9.95, 14.451], [5.329, 5.601, 22.012], [8.806, 9.677, 18.295], [7.08, 9.737, 22.306], [0.208, 6.989, 20.036], [1.832, 7.072, 23.399], [5.309, 2.994, 19.725], [7.107, 4.13, 20.202], [7.032, 0.337, 18.511], [8.829, 0.35, 22.016], [1.824, 9.672, 18.357], [5.331, 1.822, 23.399], [5.036, 7.016, 17.621], [8.83, 1.823, 23.401], [5.33, 7.072, 23.402], [7.078, 5.926, 23.826], [0.058, 4.282, 20.197], [3.603, 0.358, 18.491], [7.151, 1.66, 19.982], [0.081, 0.675, 23.826], [1.831, 1.824, 23.399], [0.129, 1.768, 19.699], [5.449, 4.387, 18.168], [1.894, 8.126, 19.69], [7.079, 4.488, 22.301], [3.52, 1.704, 19.979], [0.081, 4.488, 22.3], [7.226, 0.436, 16.36], [6.818, 6.762, 19.414], [3.516, 7.04, 19.808], [8.89, 8.223, 19.695], [1.833, 5.602, 22.009], [0.13, 5.61, 18.601], [3.576, 8.366, 23.771], [8.829, 3.076, 21.817], [8.721, 7.452, 16.101], [10.401, 9.816, 14.991], [8.71, 4.412, 16.238], [9.038, 4.344, 18.088], [1.296, 7.046, 14.871], [3.298, 0.26, 14.711], [7.273, 5.789, 16.618], [1.591, 6.836, 17.662], [10.212, 3.174, 15.931], [0.026, 0.68, 16.307], [2.299, 6.572, 15.994], [6.211, 5.868, 17.995], [2.462, 4.85, 15.731], [3.645, 9.549, 20.15], [4.138, 0.526, 12.34], [8.783, 1.642, 15.995], [5.297, 9.446, 18.136], [5.318, 1.533, 18.222], [2.095, 1.736, 17.844], [4.932, 8.732, 16.262], [5.336, 9.81, 14.614], [6.842, 8.397, 16.062], [8.808, 0.551, 14.482], [7.727, 3.079, 15.539], [7.227, 9.862, 14.886], [9.164, 7.024, 18.061]]}, "structure_after_r2SCAN": {"cell_angstrom": [10.5, 10.5, 29.0], "elements": "Si O O O O O O O O O Si Si O Si O O O O O Si O O Si Si Si O O Si O O O O O Si Si Si Si O O O Si O Si O O Si O Si O O O O O O O Si Si O O Si O Si Si O O Si O O O O O Si Hf Hf O Hf Hf O O O Hf O Hf O O O O O O O O O O O Hf Hf O O O O O O O O O O O Hf O O O Hf O Hf Hf O Hf O O Hf O Hf Hf O O Hf O O Hf O O Hf Hf O Hf O O O Hf O Hf O O Hf Ti Ti O O Ti O O O O V V O O O Ti O O O Ti O O O O Ti O", "tags": "0100100000001111101000011001101000111101010101101010101100100110000111101112121222122222222111221122211212211212121112121222111221112121111212211111111111111111111111111", "positions_angstrom": [[1.001, 0.464, 6.167], [0.774, 9.276, 9.9], [0.733, 9.462, 5.541], [10.414, 1.648, 5.826], [2.733, 8.95, 11.698], [9.079, 9.995, 8.505], [3.467, 5.588, 7.38], [7.79, 6.24, 5.179], [2.524, 7.428, 5.554], [0.857, 7.606, 7.492], [3.625, 1.691, 6.631], [9.263, 5.832, 5.762], [9.141, 1.893, 12.166], [4.202, 9.528, 11.512], [6.309, 1.927, 12.258], [0.566, 10.498, 12.174], [7.33, 6.643, 11.537], [1.061, 4.887, 7.729], [11.002, 8.658, 16.324], [0.24, 6.236, 8.122], [2.949, 3.075, 7.118], [9.174, 3.035, 7.859], [0.988, 7.881, 5.89], [8.159, 5.294, 11.209], [2.356, 3.735, 11.168], [4.939, 6.402, 5.231], [7.831, 2.153, 5.801], [0.083, 1.455, 11.535], [0.319, 6.4, 9.705], [4.55, 7.909, 7.312], [7.573, 4.077, 12.082], [6.599, 3.22, 7.859], [0.977, 0.293, 7.773], [2.572, 4.368, 7.992], [7.716, 2.524, 11.679], [0.05, 10.421, 9.02], [0.524, 6.19, 11.303], [7.427, 9.015, 10.359], [10.41, 6.859, 5.17], [5.366, 8.471, 11.943], [3.802, 6.824, 6.346], [7.743, 2.34, 10.063], [9.294, 2.764, 6.235], [8.076, 4.826, 9.626], [5.089, 1.95, 5.963], [6.442, 7.821, 10.9], [2.69, 3.939, 9.569], [7.906, 3.385, 8.836], [1.216, 2.629, 11.593], [3.947, 0.714, 7.864], [4.868, 1.814, 10.072], [9.305, 6.053, 7.386], [10.387, 1.22, 9.952], [6.349, 5.993, 7.341], [1.792, 5.206, 11.631], [4.776, 1.926, 11.686], [7.565, 9.588, 8.835], [6.233, 4.165, 5.404], [0.582, 7.676, 11.966], [6.339, 5.727, 5.735], [6.504, 0.295, 8.609], [4.973, 0.547, 9.075], [1.147, 9.113, 11.469], [2.498, 0.951, 5.72], [7.126, 8.416, 7.816], [6.422, 2.822, 6.272], [9.533, 4.225, 5.51], [9.666, 5.461, 11.751], [5.663, 7.173, 9.629], [3.733, 3.168, 11.904], [4.463, 9.784, 9.94], [5.906, 7.376, 8.046], [2.522, 2.995, 19.857], [9.367, 3.047, 19.83], [9.311, 1.7, 18.137], [9.428, 7.126, 23.546], [5.809, 8.116, 19.871], [2.424, 8.38, 21.962], [9.936, 5.858, 15.372], [2.427, 0.405, 22.156], [4.177, 9.792, 22.446], [5.926, 8.38, 21.964], [2.256, 3.026, 16.479], [0.68, 5.976, 23.97], [4.176, 3.169, 23.917], [9.427, 5.653, 22.16], [0.677, 8.416, 23.918], [5.925, 3.129, 21.96], [7.673, 3.168, 23.916], [7.676, 8.418, 23.921], [4.178, 0.729, 23.97], [0.568, 9.545, 20.29], [9.271, 8.804, 14.547], [3.444, 1.878, 15.201], [4.177, 4.541, 22.445], [0.677, 9.79, 22.448], [2.031, 4.11, 18.196], [4.175, 4.196, 20.317], [0.677, 3.167, 23.915], [7.676, 0.728, 23.975], [2.427, 3.13, 21.96], [7.646, 9.46, 20.267], [4.438, 7.487, 15.765], [4.178, 5.978, 23.973], [4.19, 10.115, 16.574], [9.426, 8.38, 21.964], [5.929, 0.404, 22.156], [0.674, 0.294, 18.577], [2.25, 9.988, 14.471], [5.926, 5.655, 22.157], [9.39, 9.667, 18.397], [7.676, 9.791, 22.45], [0.806, 7.031, 20.162], [2.428, 7.125, 23.544], [5.896, 3.026, 19.866], [7.716, 4.241, 20.308], [7.637, 0.391, 18.682], [9.426, 0.404, 22.161], [2.398, 9.676, 18.53], [5.927, 1.876, 23.544], [5.76, 7.027, 17.875], [9.427, 1.876, 23.545], [5.926, 7.126, 23.546], [7.675, 5.979, 23.97], [0.647, 4.335, 20.338], [4.191, 0.369, 18.639], [7.738, 1.753, 20.122], [0.677, 0.728, 23.971], [2.428, 1.877, 23.544], [0.718, 1.806, 19.872], [6.098, 4.399, 18.308], [2.502, 8.156, 19.874], [7.675, 4.541, 22.445], [4.111, 1.73, 20.117], [0.678, 4.541, 22.445], [7.818, 0.482, 16.523], [7.56, 6.906, 19.634], [4.136, 7.09, 19.961], [9.458, 8.221, 19.819], [2.43, 5.655, 22.154], [0.748, 5.642, 18.732], [4.173, 8.419, 23.916], [9.426, 3.13, 21.962], [9.32, 7.518, 16.203], [10.973, 9.888, 15.102], [9.317, 4.465, 16.336], [9.662, 4.385, 18.197], [1.972, 6.853, 15.023], [3.867, 0.207, 14.886], [7.893, 5.846, 16.842], [2.248, 6.763, 17.773], [10.8, 3.226, 16.029], [0.6, 0.717, 16.458], [2.991, 6.452, 16.158], [6.927, 5.861, 18.263], [3.186, 4.729, 15.942], [4.263, 9.589, 20.293], [4.229, 0.481, 12.323], [9.373, 1.702, 16.16], [5.901, 9.475, 18.268], [5.906, 1.545, 18.377], [2.661, 1.707, 18.005], [5.548, 8.699, 16.455], [5.888, 9.907, 14.754], [7.416, 8.436, 16.159], [9.35, 0.682, 14.618], [8.282, 3.142, 15.744], [7.782, 9.96, 15.03], [9.837, 7.065, 18.138]]}, "run_times": ["melt and quench of 2 cells with the learned potential PET-MAD, 64 runs (169 atoms): 1,965 to 6,290 s each on 4 vCPUs (AMD EPYC, Intel Xeon).", "r²SCAN relaxation, 128 runs (169 atoms): 113 to 1,026 s each on 16 vCPUs (AMD EPYC, Intel Xeon).", "HSE06 single point, 4 runs (169 atoms): 698 to 1,092 s each on 16 vCPUs (AMD EPYC, Intel Xeon)."]}